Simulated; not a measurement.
{"formula": "SrCaMgP2", "space_group": "Cmc2_1", "property": "second-order optical susceptibility", "method": {"name": "r²SCAN perturbation theory to third order, for the electrons at low frequency with the ions held, on the structure from r²SCAN+rVV10", "program": "The DFT code, with our own scripts for the figures over directions", "known_error": "In our tests on CdTe, ZnGeP₂, GaAs and ZnO, whose gaps in r²SCAN are under 1.5 eV, the largest entries were 1.2, 1.2, 1.35 and 3.2 times those measured with infrared light (ZnO's by Zu et al., arXiv:2304.14532), and a smaller entry was far rougher."}, "notes": ["The response has local fields but no excitons, and keeps r²SCAN's own gap, which is about 1.4 eV on its k-mesh, though a mesh can miss the band edges.", "d is half of χ⁽²⁾, in Voigt's notation with x, y and z along a, b and c. Symmetry, and Kleinman's at low frequency, gives the entries that aren't listed, and all change sign in the inverted crystal.", "A powder's d is Kurtz and Perry's root mean square over orientations, which ignores phase matching. The largest d is a size, without its sign.", "The remaining notes are on the crystal's structure and ground state.", "The gap in r²SCAN+rVV10 is typically 20 to 30% too narrow, by our tests."], "structure": {"cell": {"a": 4.263, "b": 16.576, "c": 6.967}, "sites": [["Sr", "4a", 0, 0.2002, 0], ["Ca", "4a", 0, 0.0303, 0.3127], ["Mg", "4a", 0, 0.4048, 0.1521], ["P", "4a", 0, 0.1683, 0.5574], ["P", "4a", 0, 0.4431, 0.5201]], "relaxed_in": "r²SCAN+rVV10", "starting_structure": "a calculated one from the Open Quantum Materials Database"}, "values": {"powder_d_pm_per_V": 7.3, "largest_d_with_pump_and_harmonic_polarised_alike_pm_per_V": 11.5, "light_polarised_for_that_d": "along c", "d_pm_per_V": {"d33": -11.5, "d32": 7.91, "d31": -5.39}, "refractive_indices_for_light_polarised": {"along a": 2.671, "along b": 2.65, "along c": 2.665}, "miller_ratio_pm_per_V": 0.032}, "ground_state": {"method": "r²SCAN+rVV10", "program": "dft", "energy_above_hull_meV_per_atom": 0, "magnetic_order": "none"}, "notes_on_the_results": {"notes": ["Miller's ratio is the powder's d over the cube of the mean linear susceptibility. The run bounds its own numerical error at 0.02 pm/V in an entry of d."]}, "run_times": {"this_property": ["r²SCAN DFPT Raman tensors and χ⁽²⁾ with their ground state (10 atoms, 48 k-points, 162-point k-mesh for the density and further k-points of its own for the field's response): 4.4 min on 16 vCPUs (AMD EPYC)."]}}